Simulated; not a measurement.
{"formula": "CaInBi", "space_group": "Pnma", "property": "plasma frequency and Fermi velocity", "method": {"name": "r²SCAN+rVV10", "program": "The DFT code and BoltzTraP2 26.3.1", "known_error": "In our tests on 28 metals, its plasma frequencies missed the measured ones by 13% in the median and were mostly too high, most of all in the magnets Fe and FeSn, at 1.7 and 2.6 times the measured."}, "notes": ["BoltzTraP2 interpolated the bands from 256 irreducible k-points. The sums over the Fermi surface are at 300 K, without spin–orbit coupling. The plasma frequency is Drude's, unscreened. All electrons are taken to have one mean free path λ, which isn't calculated. Correlations that make electrons heavier are left out."], "values": {"plasma_frequency_eV": 2.72, "rms_fermi_velocity_1e5_m_per_s": 6.13, "resistivity_times_mean_free_path_1e-16_ohm_m2": 41.8, "lowest_plasma_frequency_eV": 2.52, "highest_plasma_frequency_eV": 2.89, "resistivity_times_mean_free_path_along_best_axis_1e-16_ohm_m2": 36.9, "resistivity_times_mean_free_path_along_worst_axis_1e-16_ohm_m2": 51.8}, "structure": {"cell": {"a": 8.963, "b": 4.462, "c": 9.239}, "sites": [["Ca", "4c", 0.0803, 0.25, 0.1836], ["In", "4c", 0.1039, 0.25, 0.5373], ["Bi", "4c", 0.196, 0.25, 0.8449]], "relaxed_in": "r²SCAN+rVV10", "starting_structure": "a calculated one from the Alexandria database"}, "ground_state": {"method": "r²SCAN+rVV10", "program": "dft", "energy_above_hull_meV_per_atom": 66, "magnetic_order": "none"}, "notes_on_the_results": {"notes": ["The plasma frequency is 2.89 eV along b, 2.74 along a and 2.52 along c, with a root mean square of 2.72. On their own k-mesh, these sums have 0.23 states per eV and atom at the Fermi level.", "The resistivity times λ is 36.9 × 10⁻¹⁶ Ω m² along a, 39.4 along b and 51.8 along c, with a harmonic mean of 41.8.", "The remaining notes are on the crystal's structure and ground state.", "The crystal lies 66 meV per atom above another structure of this formula, one built by analogy with a form of CaInSb, in space group Cmcm."]}, "run_times": {"this_property": ["r²SCAN+rVV10 single point with band energies, 5 runs (12 atoms, 126 k-points): from 22 s (bands at 46 k-points) to 56 s (bands at 256 k-points) on 16 vCPUs (Intel Xeon), summing to 3.2 min.", "BoltzTraP2, band interpolation and Boltzmann transport, 3 runs (12 atoms, 4 bands): from 3 s (46 irreducible k-points) to 5 s (256 irreducible k-points) on 4 vCPUs (Intel Xeon), summing to 11 s.", "Together these used 51 vCPU-minutes."]}}